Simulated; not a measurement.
{"formula": "Ba2CuOsO6", "space_group": "I4/mmm", "property": "magnetic ground state among collinear orders", "method": {"name": "r²SCAN+U (U = 3 eV on Cu)", "program": "dft", "known_error": "It can choose the wrong order, or give one to a crystal that really has none, and on three antiferromagnets of divalent Cu in our tests, r²SCAN with a U made the strongest coupling 1.3 to 1.9 times the measured one. Its competing phases and elements may have used one too. Put on one zero, their energies agreed within 0.13 meV per atom in nine of ten, but about one magnetic run in fifty ended in another state."}, "notes": ["The moments are spins alone, and a site's is that within a sphere whose radius is about 0.4 of its atom's shortest bond. That holds only a third to three quarters of a 4d or 5d ion's spin.", "A label such as O1 counts that element's sites, in the structure's order.", "The values with spin–orbit coupling rest on a further run, with no atom moved and the spins started along c. All the others leave it out.", "The polarisation is averaged over about 0.1 eV.", "The magnetic orders were compared without spin–orbit coupling, which is strong on Os, and can change which is lowest."], "caution": "Some of these results are doubtful; see the notes after them.", "structure": {"cell": {"a": 5.57, "c": 8.584}, "sites": [["Ba", "4d", 0, 0.5, 0.25], ["Cu", "2a", 0, 0, 0], ["Os", "2b", 0, 0, 0.5], ["O", "4e", 0, 0, 0.2782], ["O", "8h", 0.2543, 0.2543, 0]], "relaxed_in": "r²SCAN+U (U = 3 eV on Cu)", "starting_structure": "a calculated one from the Materials Project"}, "values": {"magnetic_order": "ferromagnetic", "kind_of_order_is_decided_in_this_method": false, "net_moment_μB_per_formula_unit": 2.83, "magnetisation_T": 0.25, "site_moments_μB": {"Cu": 0.7, "Os": 0.84, "O1": 0.07, "O2": 0.14}, "spin_polarisation_at_fermi_level_percent": 88, "with_spin_orbit": {"sizes_of_spin_moments_μB": {"Cu": 0.69, "Os": 0.79}, "net_spin_moment_μB_per_formula_unit": 2.72}, "without_it_on_the_same_k_points": {"sizes_of_spin_moments_μB": {"Cu": 0.71, "Os": 0.85}, "net_spin_moment_μB_per_formula_unit": 2.87}, "list_of_orders": [{"order": "parallel spins", "energy_meV_per_magnetic_atom": 0}, {"order": "spins opposed in none of the Cu–Os pairs at 3.94 Å and all at 4.29 Å", "energy_meV_per_magnetic_atom": 4.3}, {"order": "spins opposed in 1/4 of the Cu–Os pairs at 3.94 Å and none at 4.29 Å", "energy_meV_per_magnetic_atom": 15.4}, {"order": "spins opposed in half of the Cu–Os pairs at 3.94 Å and half at 4.29 Å", "energy_meV_per_magnetic_atom": 15.4}, {"order": "Cu opposed to Os (spins opposed in all of the Cu–Os pairs at 3.94 Å and all at 4.29 Å)", "energy_meV_per_magnetic_atom": 21}]}, "ground_state": {"method": "r²SCAN+U", "program": "dft", "energy_above_hull_meV_per_atom": 10}, "notes_on_the_results": {"notes": ["By their coarse meshes of k-points, the list's energies can be several meV off.", "The crystal's relaxation began in space group I4/m with 10 atoms in the primitive cell, and ended within 0.03 Å of the higher symmetry of space group I4/mmm.", "The magnetic order is undecided, since the lowest states are too close to rank with confidence. One of them has opposed spins and no net moment, and the values are for another. The pairs that O bridges at over 140° are Cu–O–Os at 3.94 Å (180°) and 4.29 Å (180°).", "This is the lowest state found from 13 collinear starts. The list's distances and energies, per Cu or Os atom, are from rougher runs with fewer k-points, on the structure relaxed from parallel spins. With the two compared states relaxed and with the full k-points, the best other state lies 2.1 meV per Cu or Os atom higher. The list leaves out further states, from +23 up.", "The electrons with a U may settle in several states, and this is the lowest that a search found in this cell.", "It isn't a half-metal: the majority spin has a gap of 2.50 eV, but the Fermi level lies 0.27 eV below it.", "The crystal comes out as a metal with its U, which suits insulators: a U favours moments, and an order of charges or orbitals that would open a gap can be missed."]}}